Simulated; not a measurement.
{"series": "Core levels after adsorption of the compounds MCp2 on hydroxylated monoclinic HfO₂(-111), with 2.3 terminal OH and 2.3 bridging OH per nm²", "what_changes": "the central atom M", "about": "These values are gathered from the members' own records, and the series may have further members that aren't given here. A pair of members is compared in the methods that have both. The methods disagree on it if two put it in opposite orders, each by more than any stated margin, and it's otherwise too close to tell if one is within that margin. Signs are counted likewise. A percentage is null where the mean size is within the margin. Agreement between methods doesn't show that they're right.", "quantities": [{"quantity": "shift of the named atom's line from the free molecule's, in eV", "methods_and_checks": ["Plane-wave PAW DFT in VASP 6.6.1, as the difference of total energies with and without a core hole, corrected on a surface for the hole's periodic images. Each functional takes the same structure, which r²SCAN+rVV10 in our DFT code relaxed, mostly from a learned potential's proposal. Each element's binding energies are tied to one measured line, so the functionals' agreement on their size shows little, and it's their changes between members that test them. The runs have a frozen core, and on our test molecules r²SCAN's 2p shifts of Al, Si, P and S were on average 6 to 7% larger than all-electron PySCF's, by up to 0.6 eV, and some metals' were off by as large a share or more. A small shift whose initial- and final-state parts nearly cancel can be off by a larger one. A member with unlike atoms of an element gives the sort that its note names. Unless the quantity names an element, that atom can be of another element from one member to the next, as the one that binds comes first. Outside metals each face has its own zero, its vacuum level, so a change of binding energy between faces includes that of their potentials, and spectra wouldn't show it as it stands. Members can differ in their site and coverage, and their own records have the known errors."], "members": [{"member": "MgCp2", "note": "2p3/2 of Mg in MgCp2, bonded to 6 C, and to 2 O of the surface; counted from free MgCp2's Mg bonded to 10 C; its own record has a doubt; its sort is unchecked against measurements", "r²SCAN": -1.26, "HSE06": -1.2, "PBEsol": -1.33}, {"member": "RuCp2", "note": "3d5/2 of Ru in RuCp2, bonded to 10 C; counted from free RuCp2's Ru bonded to 10 C; its sort is unchecked against measurements", "r²SCAN": -0.28, "HSE06": -0.28, "PBEsol": -0.36}], "agreement": {"margin": 0.1, "all methods": {"on_each_member's_sign": {"agree": 2, "disagree": 0}, "on_each_pair's_order": {"agree": 1, "disagree": 0}}, "HSE06 against r²SCAN": {"on_each_member's_sign": {"agree": 2, "disagree": 0}, "on_each_pair's_order": {"agree": 1, "disagree": 0}, "mean_difference": 0.03, "mean_absolute_difference_as_percent_of_the_mean_size": 3.9, "mean_absolute_difference_in_changes_between_members_as_percent_of_their_mean_size": 6.1}, "PBEsol against r²SCAN": {"on_each_member's_sign": {"agree": 2, "disagree": 0}, "on_each_pair's_order": {"agree": 1, "disagree": 0}, "mean_difference": -0.075, "mean_absolute_difference_as_percent_of_the_mean_size": 9.7, "mean_absolute_difference_in_changes_between_members_as_percent_of_their_mean_size": 1.0}}}, {"quantity": "C 1s binding energy from the clean face's vacuum level, in eV", "methods_and_checks": ["Plane-wave PAW DFT in VASP 6.6.1, as the difference of total energies with and without a core hole, corrected on a surface for the hole's periodic images. Each functional takes the same structure, which r²SCAN+rVV10 in our DFT code relaxed, mostly from a learned potential's proposal. Each element's binding energies are tied to one measured line, so the functionals' agreement on their size shows little, and it's their changes between members that test them. The runs have a frozen core, and on our test molecules r²SCAN's 2p shifts of Al, Si, P and S were on average 6 to 7% larger than all-electron PySCF's, by up to 0.6 eV, and some metals' were off by as large a share or more. A small shift whose initial- and final-state parts nearly cancel can be off by a larger one. A member with unlike atoms of an element gives the sort that its note names. Unless the quantity names an element, that atom can be of another element from one member to the next, as the one that binds comes first. Outside metals each face has its own zero, its vacuum level, so a change of binding energy between faces includes that of their potentials, and spectra wouldn't show it as it stands. Members can differ in their site and coverage, and their own records have the known errors."], "members": [{"member": "MgCp2", "note": "1s of C in MgCp2, bonded to H, 2 C and Mg, and to Hf of the surface; its own record has a doubt; its sort is unchecked against measurements", "r²SCAN": 288.47, "HSE06": 288.51, "PBEsol": 288.57}, {"member": "RuCp2", "note": "1s of C in RuCp2, bonded to H, 2 C and Ru, and to Hf of the surface; its sort is unchecked against measurements", "r²SCAN": 289.7, "HSE06": 289.79, "PBEsol": 289.77}], "agreement": {"margin": 0.1, "all methods": {"on_each_member's_sign": {"agree": 2, "disagree": 0}, "on_each_pair's_order": {"agree": 1, "disagree": 0}}, "HSE06 against r²SCAN": {"on_each_member's_sign": {"agree": 2, "disagree": 0}, "on_each_pair's_order": {"agree": 1, "disagree": 0}, "mean_difference": 0.065, "mean_absolute_difference_as_percent_of_the_mean_size": 0.0, "mean_absolute_difference_in_changes_between_members_as_percent_of_their_mean_size": 4.1}, "PBEsol against r²SCAN": {"on_each_member's_sign": {"agree": 2, "disagree": 0}, "on_each_pair's_order": {"agree": 1, "disagree": 0}, "mean_difference": 0.085, "mean_absolute_difference_as_percent_of_the_mean_size": 0.0, "mean_absolute_difference_in_changes_between_members_as_percent_of_their_mean_size": 2.4}}}, {"quantity": "shift from the substrate's own line, of a surface atom that the species has changed, in eV", "methods_and_checks": ["Plane-wave PAW DFT in VASP 6.6.1, as the difference of total energies with and without a core hole, corrected on a surface for the hole's periodic images. Each functional takes the same structure, which r²SCAN+rVV10 in our DFT code relaxed, mostly from a learned potential's proposal. Each element's binding energies are tied to one measured line, so the functionals' agreement on their size shows little, and it's their changes between members that test them. The runs have a frozen core, and on our test molecules r²SCAN's 2p shifts of Al, Si, P and S were on average 6 to 7% larger than all-electron PySCF's, by up to 0.6 eV, and some metals' were off by as large a share or more. A small shift whose initial- and final-state parts nearly cancel can be off by a larger one. A member with unlike atoms of an element gives the sort that its note names. Unless the quantity names an element, that atom can be of another element from one member to the next, as the one that binds comes first. Outside metals each face has its own zero, its vacuum level, so a change of binding energy between faces includes that of their potentials, and spectra wouldn't show it as it stands. Members can differ in their site and coverage, and their own records have the known errors."], "members": [{"member": "MgCp2", "note": "4f7/2 of surface Hf bonded to 6 O, and to C of the species; its own record has a doubt; its sort is unchecked against measurements", "r²SCAN": 0.0, "HSE06": 0.01, "PBEsol": 0.02}, {"member": "RuCp2", "note": "4f7/2 of surface Hf bonded to 6 O, and to C of the species; its own record has a doubt; its sort is unchecked against measurements. Its energy was slow to settle, probably as electrons drifted into a level that the hole pulls down, so every functional's value may include some or all of that transfer.", "HSE06": 0.29, "PBEsol": 0.2}]}]}